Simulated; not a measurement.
{"formula": "BiB3O6", "space_group": "C2", "property": "Seebeck coefficient against doping and temperature", "of": {"carriers": "electrons"}, "method": {"name": "Boltzmann equation at a constant relaxation time, on HSE06's bands with spin–orbit coupling, as our own script fitted them to its levels and r²SCAN's", "program": "The DFT code and BoltzTraP2 26.3.1", "known_error": "In our only tests with gaps over 1 eV in r²SCAN, on three oxides and TiCoSb, whose gaps reach 2.2 eV, it fell short of all 14 measured coefficients, typically by a third."}, "notes": ["BoltzTraP2 interpolated the bands from 336 k-points that symmetry leaves distinct, and misses further points near the edges by about 1 meV.", "Each mass is that of one parabolic band with as many electrons and the same conductivity or Seebeck coefficient.", "The values without an axis are for grains of all orientations side by side. In so low a symmetry the axes are the conductivity's principal ones, which are found anew at each doping and temperature.", "While one sign of carrier conducts, the coefficient depends on how the relaxation time changes with energy, and not on its length. The second set of values has scattering in proportion to the density of states, which in doped crystals missed measurements by more, nearly always falling short, and sometimes had the wrong sign.", "The highest power factor is sought among the dopings of 10¹⁷ to 10²¹ per cm³ that give the coefficient the carriers' own sign, and leave the Fermi level within 0.5 eV of the gap.", "Doping only moves the Fermi level in the static crystal's bands, which is crude at 10²¹ per cm³. Phonon drag and polarons are left out, and whether the crystal can be so doped or so heated isn't calculated.", "The remaining notes are on the crystal's structure and ground state.", "A real form can lie above another if it is made at high pressure or temperature. DFT can also misrank two forms, as r²SCAN puts rutile above anatase, and hcp Co above bcc.", "With spin–orbit coupling a gap in r²SCAN is usually too narrow, so it needn't be nearer the real one than the gap without."], "structure": {"cell": {"a": 7.09, "b": 5.079, "c": 6.546, "beta": 105.24}, "sites": [["Bi", "2a", 0, 0, 0], ["B", "2b", 0, 0.7148, 0.5], ["B", "4c", 0.2485, 0.5587, 0.3051], ["O", "4c", 0.0928, 0.8897, 0.6829], ["O", "4c", 0.1478, 0.5491, 0.4519], ["O", "4c", 0.2084, 0.7034, 0.1227]], "relaxed_in": "r²SCAN", "starting_structure": "a measured one from the Crystallography Open Database"}, "values": {"net_doping_per_cm3": [1e+18, 1e+19, 1e+20, 1e+21], "seebeck_coefficient_microvolt_per_K": {"300 K": [-547, -350, -163, -58], "600 K": [-648, -451, -259, -110], "900 K": [-716, -518, -322, -148]}, "seebeck_coefficient_with_scattering_by_density_of_states_microvolt_per_K": {"300 K": [-505, -308, -121, 21], "600 K": [-583, -384, -189, -21], "900 K": [-641, -443, -247, -70]}, "seebeck_coefficient_by_axis_microvolt_per_K": {"best conducting": {"300 K": [-542, -344, -154, -37], "600 K": [-628, -430, -236, -79], "900 K": [-686, -488, -292, -116]}, "second": {"300 K": [-561, -364, -175, -69], "600 K": [-668, -471, -279, -129], "900 K": [-737, -539, -343, -166]}, "third": {"300 K": [-549, -352, -174, -84], "600 K": [-676, -479, -289, -141], "900 K": [-747, -549, -354, -176]}}, "conductivity_over_relaxation_time_1e18_per_ohm_m_s": {"300 K": [0.016, 0.16, 1.5, 10], "600 K": [0.013, 0.12, 1.2, 8.3], "900 K": [0.009, 0.09, 0.87, 6.7]}, "conductivity_over_relaxation_time_by_axis_1e18_per_ohm_m_s": {"best conducting": {"300 K": [0.029, 0.29, 2.7, 14], "600 K": [0.02, 0.2, 1.9, 11], "900 K": [0.013, 0.13, 1.2, 8.2]}, "second": {"300 K": [0.011, 0.11, 1.1, 8.2], "600 K": [0.0093, 0.093, 0.91, 7.2], "900 K": [0.0074, 0.074, 0.72, 6.0]}, "third": {"300 K": [0.0097, 0.096, 0.9, 8.1], "600 K": [0.0083, 0.083, 0.81, 7.0], "900 K": [0.0069, 0.069, 0.68, 6.0]}}, "fermi_level_above_the_conduction_band_bottom_eV": {"300 K": [-0.1, -0.04, 0.03, 0.18], "600 K": [-0.27, -0.15, -0.02, 0.14], "900 K": [-0.47, -0.29, -0.11, 0.1]}, "conductivity_mass_in_electron_masses": {"300 K": [1.7, 1.7, 1.8, 2.8], "600 K": [2.2, 2.3, 2.4, 3.4], "900 K": [3.1, 3.1, 3.2, 4.2]}, "seebeck_mass_in_electron_masses": {"300 K": [1.5, 1.5, 1.5, 2.0], "600 K": [1.7, 1.7, 1.7, 2.0], "900 K": [1.9, 1.9, 1.9, 2.0]}, "highest_power_factor_over_relaxation_time_1e10_W_per_m_K2_s": {"300 K": 4.1, "600 K": 11, "900 K": 15}, "doping_at_that_power_factor_per_cm3": {"300 K": 1e+20, "600 K": 5e+20, "900 K": 7e+20}, "seebeck_coefficient_at_that_power_factor_microvolt_per_K": {"300 K": -152, "600 K": -144, "900 K": -169}, "gap_of_these_bands_eV": 4.85}, "ground_state": {"method": "r²SCAN", "program": "dft", "energy_above_hull_meV_per_atom": 12, "magnetic_order": "none"}, "notes_on_the_results": {"notes": ["The bands are r²SCAN's, corrected by a fit to HSE06's own levels at 65 k-points. Near the edges the fit misses a point that is left out of it by about 2 meV, on average.", "The bands have a gap of 4.85 eV, against a gap of 4.00 eV in r²SCAN with spin–orbit coupling.", "Within 0.3 eV of their bottom, the conduction bands have minima at a point near k = (0, 0.1, 0.5) (one valley, in one spin–orbit branch) and at a point near k = (0.73, 0, −0.15) (2 valleys, in one spin–orbit branch, 0.22 eV higher). Here k is in the reciprocal axes of the conventional cell. Valleys with a barrier of under 15 meV between them count as one. Where the coupling parts the spins, a valley that is named for a point may lie beside it.", "The remaining notes are on the crystal's structure and ground state.", "The crystal lies 12 meV per atom above another structure of this formula, one from the Materials Project in space group Pca2_1.", "Without spin–orbit coupling, a wide gap in r²SCAN of an oxide of Bi is typically within about 10% of the measured edge of absorption."]}, "run_times": {"this_property": ["r²SCAN+SOC single point with band energies, 7 runs (10 atoms, 96 k-points): from 6 s (bands at 3 k-points) to 18 s (bands at 125 k-points) on 16 vCPUs (AMD EPYC), summing to 77 s.", "Gaussian-process model of a hybrid's correction to the bands, 3 runs: 3 to 4 s each on 4 vCPUs (AMD EPYC), summing to 10 s.", "HSE06+SOC single point with band energies, 2 runs (10 atoms, 48 k-points, light settings): 39 s (bands at 20 k-points) and 58 s (bands at 28 k-points) on 16 vCPUs (AMD EPYC).", "BoltzTraP2, band interpolation and Boltzmann transport (10 atoms, 10 bands, 336 irreducible k-points): 13 s on 4 vCPUs (AMD EPYC).", "BoltzTraP2, band interpolation and search for valleys (10 atoms, 10 bands, 336 irreducible k-points): 7 s on 4 vCPUs (AMD EPYC).", "Together these used 48 vCPU-minutes."]}}